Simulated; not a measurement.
{"formula": "La3ZnIn2", "space_group": "P-3m1", "property": "relaxed structure and formation energy", "method": {"name": "r²SCAN", "program": "dft", "known_error": "On alloys and other crystals with few anions or none in our tests, it missed measured formation enthalpies by 0.05 eV per atom and volumes by 1.5% on average. Its competing phases and elements may have used any of our builds. Put on one zero, their energies agreed within 0.13 meV per atom in nine of ten, but about one magnetic run in fifty ended in another state."}, "notes": ["A learned potential took the relaxation's first steps, and DFT finished it. No distortion of lower symmetry was looked for, except any that an order of spins or orbitals brings, so the crystal may be unstable against one.", "The hull is built from a list of measured and predicted phases of these elements, in the same method. Most of those were relaxed by a learned potential and then loosely by DFT, which in a few left the potential's cell as it was.", "The states at the Fermi level are averaged over about 0.1 eV.", "A label such as La1 counts that element's sites, in the structure's order.", "The formation energy is relative to double hcp La, hcp Zn and tetragonal In."], "values": {"formation_energy_eV_per_atom": -0.527, "energy_above_hull_meV_per_atom": 30, "cohesive_energy_eV_per_atom": 3.54, "band_gap_eV": 0.0, "states_at_fermi_level_per_eV_per_atom": 0.89, "unenhanced_sommerfeld_coefficient_mJ_per_K2_per_mol_of_atoms": 2.09, "density_g_per_cm3": 6.6, "volume_Å3_per_atom": 29.85, "magnetic_order": "none", "dimensions_of_bonding": 3, "is_polar": false, "nearest_neighbours_Å": {"La–In": 3.31, "La–Zn": 3.33}, "neighbours": {"La1": "5 In (1 at 3.31, 3 at 3.40 and 1 at 3.47 Å), 3 Zn at 3.37 Å and 6 La (3 at 3.87 and 3 at 3.90 Å)", "La2": "4 Zn (1 at 3.36 and 3 at 3.38 Å), 4 In (1 at 3.36 and 3 at 3.38 Å) and 6 La (3 at 3.87 and 3 at 3.90 Å)", "La3": "1 Zn at 3.33 Å, 7 In (3 at 3.36, 3 at 3.41 and 1 at 3.50 Å) and 6 La (3 at 3.90 and 3 at 4.01 Å)", "Zn": "8 La at 3.33 to 3.38 Å [cube]", "In1": "8 La (2 at 3.31 and 6 at 3.38 Å) [cube]", "In2": "8 La (6 at 3.41 and 2 at 3.47 Å)", "In3": "8 La (4 at 3.36, 3 at 3.40 and 1 at 3.50 Å)"}, "shortest_distances_of_other_pairs_Å": {"Zn–In": 3.89, "In–In": 3.92}, "lowest_mixture_of_other_formulas": [{"formula": "LaIn", "space_group": "I4/mmm", "share_of_atoms": 0.417, "formation_energy_eV_per_atom": -0.66, "structure_is_from": "our own calculations"}, {"formula": "La5In3", "space_group": "I4/mcm", "share_of_atoms": 0.333, "formation_energy_eV_per_atom": -0.547, "structure_is_by_analogy": true}, {"formula": "LaZn2", "space_group": "Imma", "share_of_atoms": 0.25, "formation_energy_eV_per_atom": -0.4, "structure_is_from": "the Materials Project"}], "energy_above_that_mixture_meV_per_atom": 30}, "structure": {"cell": {"a": 5.525, "c": 13.549}, "sites": [["La", "2c", 0, 0, 0.2442], ["La", "2d", "1/3", "2/3", 0.083], ["La", "2d", "1/3", "2/3", 0.5897], ["Zn", "2d", "1/3", "2/3", 0.8352], ["In", "1a", 0, 0, 0], ["In", "1b", 0, 0, 0.5], ["In", "2d", "1/3", "2/3", 0.3313]], "relaxed_in": "r²SCAN", "before_relaxation": {"source": "a calculated one from the Alexandria database", "space_group": "P-3m1", "cell": {"a": 5.517, "c": 13.569}, "sites": [["La", "2c", 0, 0, 0.2445], ["La", "2d", "1/3", "2/3", 0.0837], ["La", "2d", "1/3", "2/3", 0.5896], ["Zn", "2d", "1/3", "2/3", 0.8355], ["In", "1a", 0, 0, 0], ["In", "1b", 0, 0, 0.5], ["In", "2d", "1/3", "2/3", 0.3322]]}}, "notes_on_the_results": {"notes": ["Another structure of this formula, one from Alexandria in space group P4/mmm, lies 14 meV per atom below the crystal. That structure has a formation energy of −0.541 eV per atom and 29.5 Å³ per atom, and is listed with 6 atoms in its primitive cell. On its own mesh of k-points, that structure's gap is zero in r²SCAN.", "No lower state came from starting with parallel or opposed spins."]}, "run_times": {"relaxation_and_ground_state": ["The learned potential PET-MAD, first guess at the structure, which DFT may not use (12 atoms): 11 s on 4 vCPUs (AMD EPYC).", "r²SCAN single point, 10 runs (12 atoms): from 14 s (144 k-points, light settings) to 44 s (144 k-points, spin-polarised, light settings) on 4 vCPUs (AMD EPYC), summing to 5.0 min.", "r²SCAN single point, 2 runs (24 atoms, spin-polarised, light settings): 25 s (72 k-points) and 27 s (98 k-points) on 16 vCPUs (AMD EPYC).", "r²SCAN relaxation (12 atoms, 144 k-points, 5 steps): 13 s on 16 vCPUs (AMD EPYC).", "r²SCAN single point with band energies (12 atoms, 144 k-points, bands at 69 k-points): 15 s on 16 vCPUs (AMD EPYC).", "Together these used 42 vCPU-minutes."]}}